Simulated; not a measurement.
{"formula": "Sr2ScCrAsO3", "space_group": "P4/nmm", "property": "Bader charges", "method": {"name": "r²SCAN, with Bader's analysis of the density", "program": "our DFT code", "known_error": "In our tests on over 100 crystals, our DFT code's and VASP's mean charges of an element differed by 0.01 e in the median, and by about 0.3 e at most, in perchlorates, where our DFT code's match a calculation with all the electrons."}, "notes": ["Sites are numbered by element in the order of the structure's list, and are given only where an element's atoms differ by 0.05 e or more.", "A Bader charge is not an oxidation state: in a salt it's usually smaller, and in an alloy it also counts how the atoms share the space.", "Our own script averages the atoms' charges, and gives any maximum of the density on a bond between two like atoms of a non-metal or metalloid to those atoms.", "Electrons between the atoms, as in an electride, count as an atom's unless the density has a maximum there.", "The remaining notes are on the crystal's structure and ground state.", "Without a U, r²SCAN can turn an insulating oxide or halide with moments into a metal.", "r²SCAN can give a metal moments that are too large, or that the real one lacks, and can choose the wrong order."], "structure": {"origin_choice": 2, "cell": {"a": 4.063, "c": 16.152}, "sites": [["Sr", "2c", 0.25, 0.25, 0.1967], ["Sr", "2c", 0.25, 0.25, 0.4162], ["Sc", "2c", 0.25, 0.25, 0.6873], ["Cr", "2a", 0.75, 0.25, 0], ["As", "2c", 0.25, 0.25, 0.9049], ["O", "2c", 0.25, 0.25, 0.565], ["O", "4f", 0.75, 0.25, 0.2927]], "relaxed_in": "r²SCAN", "starting_structure": "a calculated one from the Open Quantum Materials Database"}, "values": {"mean_charges_e": {"Sr": 1.55, "Sc": 2.0, "Cr": 0.74, "As": -1.47, "O": -1.46}, "charges_of_unlike_sites_e": {"Sr1": 1.52, "Sr2": 1.59}, "mean_basin_volumes_Å3": {"Sr": 17.3, "Sc": 8.6, "Cr": 14.0, "As": 29.8, "O": 15.4}}, "ground_state": {"method": "r²SCAN", "program": "our DFT code", "energy_above_hull_meV_per_atom": 0, "magnetic_order": "antiferromagnetic"}, "run_times": {"this_property": ["Our DFT code, r²SCAN single point with Bader charges (16 atoms, 324 k-points, spin-polarised): 44 s on 16 vCPUs (AMD EPYC)."]}}